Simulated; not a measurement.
{"material": "amorphous Al₀.₅Pr₀.₅O₁.₂₉N₀.₁₄ on 4H-SiC", "family": "amorphous insulators on GaN and silicon carbide", "design": {"channel": "4H-SiC", "host": "Al", "guest": "Pr", "share": 0.5, "nitrogen": 0.1}, "what": "one periodic stack of amorphous Al₀.₅Pr₀.₅O₁.₂₉N₀.₁₄ and 4H-SiC(0001), with two interfaces", "formula": "Al21Pr21C120H24N8O63Si120", "method": "Quenched from the melt with the learned potential PET-MAD, and partly relaxed in r²SCAN (our DFT code) with the channel's inner planes held. The barriers use this stack's line-up, HSE06 edges for the channel, and dielectric-dependent PBE0 edges for the vibrating glass. The channel is two mirrored halves, whose backs are capped with hydrogen and face each other across a gap.", "check_against_measurements": {"summary": "Barriers for holes were compared with 18 photoemission values from three groups, mostly of simple oxides on GaN. A change of insulator within one group's values was 0.63 eV off, against 1.03 eV for predicting no change, but among the metal oxides alone it was hardly better than predicting no change. Barriers for electrons failed the same check (1.6 eV off, no better than no change), and oxynitrides, the interface's own dipole and the other properties are unchecked.", "properties": {"barrier for holes": {"bar": "missed, with an error in a change of 0.63 eV, where 0.5 was allowed and predicting no change gives 1.03", "least_change_taken_as_resolved": "0.65 eV"}}, "failed": {"barrier for electrons": "an error in a change of 1.63 eV, against a bar of 0.50 and 1.60 for predicting no change"}}, "known_limit": "Against 12 measured cases on GaN and SiC, ten of this method's conduction edges were within about 0.8 eV, as often high as low. MgO's was about 3 eV too low, and that of an oxide of Al and Ti 1.5 eV too high. So a change in the barrier for electrons between insulators was no better than predicting none. Where our DFT code holds a lanthanide's 4f shell in the core, it uses pslibrary's PAW files with an added f projector. That projector was set by agreement with VASP, so a repeat in VASP isn't wholly independent.", "caveats": ["The learned potential treated Pr as La. DFT has Pr with its 4f shell in the core, so the edges leave out any 4f levels.", "By our own rule, a cell is partly crystallised if its cations' strongest Bragg peak is over half a perfect crystal's. Glassy ones have 0.15 to 0.4 of it, and some lie between.", "The hybrid's gaps of these glasses can miss those of real films by about 2 eV either way. Silica's is 9.9 eV against a measured 8.9 (Afanas'ev and Stesmans, 2000), and MgO's barriers on GaN are 2.3 eV for holes and 0.1 for electrons, against a measured 1.2 and 2.8 (Supardan and colleagues, 2019)."], "against_photoemission": "This very pair wasn't compared. In the check's Al₂O₃ on 4H-SiC, the insulator's conduction edge over the channel's valence edge is 0.82 eV below one group's measured value, and the barrier for holes is 0.71 eV above one group's measured value. In the check's Al₂Hf₂O₇ on 4H-SiC, the insulator's conduction edge over the channel's valence edge is 0.24 eV below one group's measured value, and the barrier for holes is 1.01 eV above one group's measured value. Nitrogen moves the valence edge, and this design may miss by another amount.", "quench_ps": 13.8, "partly_crystallised": false, "strongest_bragg_peak_of_the_cations": 0.217, "barriers_ev": {"electrons": 1.076, "holes": 0.91}, "r2scan_gap_at_one_k_point_ev": 2.162, "largest_force_left_ev_angstrom": 0.208, "structure_from_learned_potential": {"lattice_angstrom": [[9.228, 5.328, 0.0], [-9.228, 5.328, 0.0], [0.0, 0.0, 46.773]], "sites_fractional": [["Si", 0.0105, 0.5078, 0.5859], ["Si", 0.1653, 0.8326, 0.5852], ["Si", 0.0027, 0.0032, 0.5845], ["Si", 0.1691, 0.3356, 0.588], ["Si", 0.3419, 0.6782, 0.5882], ["Si", 0.3361, 0.1691, 0.5871], ["Si", 0.502, 0.5033, 0.5857], ["Si", 0.669, 0.8419, 0.5871], ["Si", 0.5057, 0.0069, 0.5836], ["Si", 0.6764, 0.3403, 0.5872], ["Si", 0.8342, 0.6696, 0.5835], ["Si", 0.8378, 0.1698, 0.5838], ["C", 0.1728, 0.6712, 0.5723], ["C", 0.3342, 0.0017, 0.5726], ["C", 0.171, 0.1704, 0.573], ["C", 0.3357, 0.5049, 0.5741], ["C", 0.5048, 0.8398, 0.572], ["C", 0.5051, 0.3358, 0.5738], ["C", 0.6678, 0.6717, 0.5728], ["C", 0.8365, 0.0025, 0.5718], ["C", 0.6716, 0.1738, 0.5719], ["C", 0.8394, 0.5043, 0.5727], ["C", 0.001, 0.835, 0.5716], ["C", 0.005, 0.3383, 0.5727], ["Si", 0.1681, 0.6673, 0.5321], ["Si", 0.3331, 1.0, 0.532], ["Si", 0.1677, 0.1678, 0.5324], ["Si", 0.3333, 0.5008, 0.5329], ["Si", 0.5004, 0.8338, 0.532], ["Si", 0.5007, 0.3334, 0.5326], ["Si", 0.6663, 0.6678, 0.5321], ["Si", 0.8334, 0.9999, 0.5317], ["Si", 0.6673, 0.1683, 0.5316], ["Si", 0.8342, 0.5001, 0.5319], ["Si", 0.0002, 0.8334, 0.5314], ["Si", 0.0015, 0.3346, 0.5322], ["C", 0.1667, 0.5, 0.5187], ["C", 0.3333, 0.8333, 0.5187], ["C", 0.1667, 1.0, 0.5187], ["C", 0.3333, 0.3333, 0.5187], ["C", 0.5, 0.6667, 0.5187], ["C", 0.5, 0.1667, 0.5187], ["C", 0.6667, 0.5, 0.5187], ["C", 0.8333, 0.8333, 0.5187], ["C", 0.6667, 1.0, 0.5187], ["C", 0.8333, 0.3333, 0.5187], ["C", 0.0, 0.6667, 0.5187], ["C", 0.0, 0.1667, 0.5187], ["Si", 0.1667, 0.5, 0.4782], ["Si", 0.3333, 0.8333, 0.4782], ["Si", 0.1667, 1.0, 0.4782], ["Si", 0.3333, 0.3333, 0.4782], ["Si", 0.5, 0.6667, 0.4782], ["Si", 0.5, 0.1667, 0.4782], ["Si", 0.6667, 0.5, 0.4782], ["Si", 0.8333, 0.8333, 0.4782], ["Si", 0.6667, 1.0, 0.4782], ["Si", 0.8333, 0.3333, 0.4782], ["Si", 0.0, 0.6667, 0.4782], ["Si", 0.0, 0.1667, 0.4782], ["C", 0.1667, 0.6667, 0.4648], ["C", 0.3333, 0.0, 0.4648], ["C", 0.1667, 0.1667, 0.4648], ["C", 0.3333, 0.5, 0.4648], ["C", 0.5, 0.8333, 0.4648], ["C", 0.5, 0.3333, 0.4648], ["C", 0.6667, 0.6667, 0.4648], ["C", 0.8333, 0.0, 0.4648], ["C", 0.6667, 0.1667, 0.4648], ["C", 0.8333, 0.5, 0.4648], ["C", 0.0, 0.8333, 0.4648], ["C", 0.0, 0.3333, 0.4648], ["Si", 0.1667, 0.6667, 0.4244], ["Si", 0.3333, 0.0, 0.4244], ["Si", 0.1667, 0.1667, 0.4244], ["Si", 0.3333, 0.5, 0.4244], ["Si", 0.5, 0.8333, 0.4244], ["Si", 0.5, 0.3333, 0.4244], ["Si", 0.6667, 0.6667, 0.4244], ["Si", 0.8333, 0.0, 0.4244], ["Si", 0.6667, 0.1667, 0.4244], ["Si", 0.8333, 0.5, 0.4244], ["Si", 0.0, 0.8333, 0.4244], ["Si", 0.0, 0.3333, 0.4244], ["C", 1.0, 0.5, 0.4111], ["C", 0.1667, 0.8333, 0.4111], ["C", 0.0, 0.0, 0.4111], ["C", 0.1667, 0.3333, 0.4111], ["C", 0.3333, 0.6667, 0.4111], ["C", 0.3333, 0.1667, 0.4111], ["C", 0.5, 0.5, 0.4111], ["C", 0.6667, 0.8333, 0.4111], ["C", 0.5, 1.0, 0.4111], ["C", 0.6667, 0.3333, 0.4111], ["C", 0.8333, 0.6667, 0.4111], ["C", 0.8333, 0.1667, 0.4111], ["Si", 1.0, 0.5, 0.3706], ["Si", 0.1667, 0.8333, 0.3706], ["Si", 0.0, 0.0, 0.3706], ["Si", 0.1667, 0.3333, 0.3706], ["Si", 0.3333, 0.6667, 0.3706], ["Si", 0.3333, 0.1667, 0.3706], ["Si", 0.5, 0.5, 0.3706], ["Si", 0.6667, 0.8333, 0.3706], ["Si", 0.5, 1.0, 0.3706], ["Si", 0.6667, 0.3333, 0.3706], ["Si", 0.8333, 0.6667, 0.3706], ["Si", 0.8333, 0.1667, 0.3706], ["C", 0.1667, 0.6667, 0.3571], ["C", 0.3333, 0.0, 0.3571], ["C", 0.1667, 0.1667, 0.3571], ["C", 0.3333, 0.5, 0.3571], ["C", 0.5, 0.8333, 0.3571], ["C", 0.5, 0.3333, 0.3571], ["C", 0.6667, 0.6667, 0.3571], ["C", 0.8333, 0.0, 0.3571], ["C", 0.6667, 0.1667, 0.3571], ["C", 0.8333, 0.5, 0.3571], ["C", 0.0, 0.8333, 0.3571], ["C", 0.0, 0.3333, 0.3571], ["H", 0.1667, 0.6667, 0.3342], ["H", 0.3333, 0.0, 0.3342], ["H", 0.1667, 0.1667, 0.3342], ["H", 0.3333, 0.5, 0.3342], ["H", 0.5, 0.8333, 0.3342], ["H", 0.5, 0.3333, 0.3342], ["H", 0.6667, 0.6667, 0.3342], ["H", 0.8333, 0.0, 0.3342], ["H", 0.6667, 0.1667, 0.3342], ["H", 0.8333, 0.5, 0.3342], ["H", 0.0, 0.8333, 0.3342], ["H", 0.0, 0.3333, 0.3342], ["Si", 0.9999, 0.5004, 0.9995], ["Si", 0.1654, 0.831, 0.998], ["Si", 0.9971, 0.9987, 0.0002], ["Si", 0.163, 0.3338, 0.0007], ["Si", 0.3338, 0.6673, 0.9993], ["Si", 0.3292, 0.1627, 0.0003], ["Si", 0.4977, 0.5012, 0.9997], ["Si", 0.6642, 0.8323, 0.0002], ["Si", 0.4976, 0.0008, 0.9989], ["Si", 0.6659, 0.3338, 0.0021], ["Si", 0.8249, 0.6605, 0.9982], ["Si", 0.8299, 0.1678, 0.0005], ["C", 0.166, 0.6665, 0.013], ["C", 0.3303, 0.9974, 0.0127], ["C", 0.1639, 0.166, 0.0138], ["C", 0.3319, 0.4992, 0.0131], ["C", 0.4994, 0.8352, 0.013], ["C", 0.497, 0.3334, 0.0127], ["C", 0.6638, 0.6655, 0.0136], ["C", 0.8312, 0.0001, 0.0127], ["C", 0.6635, 0.1659, 0.014], ["C", 0.8334, 0.5006, 0.0132], ["C", 0.9959, 0.8296, 0.0113], ["C", 0.9973, 0.3335, 0.0134], ["Si", 0.1667, 0.6669, 0.0535], ["Si", 0.3326, 0.9989, 0.0535], ["Si", 0.1661, 0.1664, 0.0541], ["Si", 0.3334, 0.5001, 0.0538], ["Si", 0.4997, 0.8338, 0.0536], ["Si", 0.4992, 0.3336, 0.0539], ["Si", 0.6661, 0.6663, 0.0539], ["Si", 0.8329, 1.0, 0.0538], ["Si", 0.666, 0.1662, 0.0542], ["Si", 0.834, 0.5007, 0.0538], ["Si", 0.9993, 0.8322, 0.053], ["Si", 0.9996, 0.3336, 0.054], ["C", 0.1667, 0.5, 0.0672], ["C", 0.3333, 0.8333, 0.0672], ["C", 0.1667, 1.0, 0.0672], ["C", 0.3333, 0.3333, 0.0672], ["C", 0.5, 0.6667, 0.0672], ["C", 0.5, 0.1667, 0.0672], ["C", 0.6667, 0.5, 0.0672], ["C", 0.8333, 0.8333, 0.0672], ["C", 0.6667, 1.0, 0.0672], ["C", 0.8333, 0.3333, 0.0672], ["C", 0.0, 0.6667, 0.0672], ["C", 0.0, 0.1667, 0.0672], ["Si", 0.1667, 0.5, 0.1077], ["Si", 0.3333, 0.8333, 0.1077], ["Si", 0.1667, 1.0, 0.1077], ["Si", 0.3333, 0.3333, 0.1077], ["Si", 0.5, 0.6667, 0.1077], ["Si", 0.5, 0.1667, 0.1077], ["Si", 0.6667, 0.5, 0.1077], ["Si", 0.8333, 0.8333, 0.1077], ["Si", 0.6667, 1.0, 0.1077], ["Si", 0.8333, 0.3333, 0.1077], ["Si", 0.0, 0.6667, 0.1077], ["Si", 0.0, 0.1667, 0.1077], ["C", 0.1667, 0.6667, 0.1211], ["C", 0.3333, 0.0, 0.1211], ["C", 0.1667, 0.1667, 0.1211], ["C", 0.3333, 0.5, 0.1211], ["C", 0.5, 0.8333, 0.1211], ["C", 0.5, 0.3333, 0.1211], ["C", 0.6667, 0.6667, 0.1211], ["C", 0.8333, 0.0, 0.1211], ["C", 0.6667, 0.1667, 0.1211], ["C", 0.8333, 0.5, 0.1211], ["C", 0.0, 0.8333, 0.1211], ["C", 0.0, 0.3333, 0.1211], ["Si", 0.1667, 0.6667, 0.1615], ["Si", 0.3333, 0.0, 0.1615], ["Si", 0.1667, 0.1667, 0.1615], ["Si", 0.3333, 0.5, 0.1615], ["Si", 0.5, 0.8333, 0.1615], ["Si", 0.5, 0.3333, 0.1615], ["Si", 0.6667, 0.6667, 0.1615], ["Si", 0.8333, 0.0, 0.1615], ["Si", 0.6667, 0.1667, 0.1615], ["Si", 0.8333, 0.5, 0.1615], ["Si", 0.0, 0.8333, 0.1615], ["Si", 0.0, 0.3333, 0.1615], ["C", 1.0, 0.5, 0.1748], ["C", 0.1667, 0.8333, 0.1748], ["C", 0.0, 0.0, 0.1748], ["C", 0.1667, 0.3333, 0.1748], ["C", 0.3333, 0.6667, 0.1748], ["C", 0.3333, 0.1667, 0.1748], ["C", 0.5, 0.5, 0.1748], ["C", 0.6667, 0.8333, 0.1748], ["C", 0.5, 1.0, 0.1748], ["C", 0.6667, 0.3333, 0.1748], ["C", 0.8333, 0.6667, 0.1748], ["C", 0.8333, 0.1667, 0.1748], ["Si", 1.0, 0.5, 0.2153], ["Si", 0.1667, 0.8333, 0.2153], ["Si", 0.0, 0.0, 0.2153], ["Si", 0.1667, 0.3333, 0.2153], ["Si", 0.3333, 0.6667, 0.2153], ["Si", 0.3333, 0.1667, 0.2153], ["Si", 0.5, 0.5, 0.2153], ["Si", 0.6667, 0.8333, 0.2153], ["Si", 0.5, 1.0, 0.2153], ["Si", 0.6667, 0.3333, 0.2153], ["Si", 0.8333, 0.6667, 0.2153], ["Si", 0.8333, 0.1667, 0.2153], ["C", 0.1667, 0.6667, 0.2288], ["C", 0.3333, 0.0, 0.2288], ["C", 0.1667, 0.1667, 0.2288], ["C", 0.3333, 0.5, 0.2288], ["C", 0.5, 0.8333, 0.2288], ["C", 0.5, 0.3333, 0.2288], ["C", 0.6667, 0.6667, 0.2288], ["C", 0.8333, 0.0, 0.2288], ["C", 0.6667, 0.1667, 0.2288], ["C", 0.8333, 0.5, 0.2288], ["C", 0.0, 0.8333, 0.2288], ["C", 0.0, 0.3333, 0.2288], ["H", 0.1667, 0.6667, 0.2517], ["H", 0.3333, 0.0, 0.2517], ["H", 0.1667, 0.1667, 0.2517], ["H", 0.3333, 0.5, 0.2517], ["H", 0.5, 0.8333, 0.2517], ["H", 0.5, 0.3333, 0.2517], ["H", 0.6667, 0.6667, 0.2517], ["H", 0.8333, 0.0, 0.2517], ["H", 0.6667, 0.1667, 0.2517], ["H", 0.8333, 0.5, 0.2517], ["H", 0.0, 0.8333, 0.2517], ["H", 0.0, 0.3333, 0.2517], ["O", 0.0348, 0.8499, 0.9005], ["O", 0.9506, 0.2907, 0.7863], ["O", 0.8271, 0.1642, 0.6183], ["Pr", 0.7096, 0.7903, 0.8145], ["Pr", 0.2511, 0.6941, 0.7845], ["O", 0.2577, 0.9342, 0.8065], ["O", 0.3091, 0.1542, 0.9655], ["Al", 0.5283, 0.8554, 0.6459], ["N", 0.0341, 0.6127, 0.7533], ["O", 0.157, 0.6246, 0.9131], ["O", 0.5457, 0.7177, 0.9118], ["O", 0.8826, 0.7957, 0.7799], ["Pr", 0.4465, 0.0948, 0.8377], ["O", 0.416, 0.6392, 0.753], ["O", 0.1696, 0.8177, 0.9626], ["O", 0.337, 0.8939, 0.6628], ["O", 0.0299, 0.5288, 0.6214], ["N", 0.3544, 0.7052, 0.6242], ["O", 0.5155, 0.502, 0.6209], ["Pr", 0.0287, 0.4312, 0.7085], ["O", 0.0056, 0.0115, 0.9646], ["Pr", 0.3625, 0.6986, 0.8789], ["Al", 0.124, 0.3145, 0.7806], ["O", 0.6409, 0.0395, 0.6655], ["O", 0.7878, 0.4284, 0.8149], ["Pr", 0.3105, 0.0981, 0.766], ["Al", 0.7083, 0.111, 0.7017], ["O", 0.4619, 0.7089, 0.8297], ["O", 0.9388, 0.8441, 0.6705], ["Al", 0.6414, 0.3332, 0.8991], ["Al", 0.562, 0.9898, 0.7592], ["O", 0.8152, 0.6826, 0.7236], ["Pr", 0.3004, 0.0444, 0.912], ["O", 0.496, 0.2937, 0.9218], ["Al", 0.891, 0.4518, 0.6469], ["O", 0.015, 0.5077, 0.9641], ["Pr", 0.9307, 0.0155, 0.7524], ["O", 0.741, 0.2794, 0.7181], ["Al", 0.6303, 0.4587, 0.9451], ["O", 0.4341, 0.4941, 0.7072], ["O", 0.6846, 0.9298, 0.7702], ["Pr", 0.0105, 0.4327, 0.833], ["Al", 0.9599, 0.7378, 0.7513], ["O", 0.7375, 0.5185, 0.9128], ["Pr", 0.977, 0.3158, 0.9256], ["O", 0.1232, 0.1499, 0.7824], ["Al", 0.335, 0.9958, 0.634], ["O", 0.1664, 0.3697, 0.7446], ["O", 0.368, 0.8863, 0.7576], ["Pr", 0.5452, 0.3451, 0.7107], ["O", 0.8194, 0.6603, 0.848], ["O", 0.8162, 0.1771, 0.9655], ["O", 0.1317, 0.3209, 0.6824], ["Al", 0.4984, 0.6781, 0.9477], ["O", 0.3388, 0.1527, 0.6222], ["O", 0.5128, 0.0283, 0.6197], ["O", 0.4711, 0.9571, 0.8719], ["Pr", 0.9701, 0.1328, 0.6588], ["Al", 0.6986, 0.1788, 0.6398], ["Al", 0.1772, 0.6632, 0.95], ["O", 0.1626, 0.3256, 0.6224], ["O", 0.9317, 0.5821, 0.673], ["Al", 0.3879, 0.5158, 0.8284], ["O", 0.3783, 0.113, 0.7146], ["O", 0.6688, 0.5475, 0.6726], ["O", 0.885, 0.9758, 0.8416], ["O", 0.5154, 0.7449, 0.6748], ["Al", 0.9854, 0.8314, 0.6357], ["N", 0.3373, 0.6646, 0.9629], ["Pr", 0.0585, 0.8706, 0.8353], ["O", 0.4363, 0.3535, 0.7534], ["Al", 0.207, 0.7078, 0.6446], ["O", 0.5451, 0.5026, 0.8223], ["O", 0.5089, 0.0242, 0.9639], ["O", 0.1512, 0.3187, 0.9654], ["O", 0.8589, 0.0857, 0.7079], ["Pr", 0.8402, 0.8462, 0.9274], ["Al", 0.1653, 0.1724, 0.9527], ["Pr", 0.278, 0.8687, 0.7111], ["O", 0.1785, 0.176, 0.9161], ["O", 0.8313, 0.6677, 0.62], ["Al", 0.6685, 0.5125, 0.6367], ["O", 0.2829, 0.4532, 0.8597], ["Al", 0.6884, 0.483, 0.8374], ["O", 0.6653, 0.3341, 0.9664], ["Pr", 0.7393, 0.0731, 0.876], ["O", 0.6586, 0.8192, 0.965], ["O", 0.8837, 0.0591, 0.9081], ["Pr", 0.7948, 0.3644, 0.77], ["Pr", 0.9612, 0.6251, 0.8895], ["O", 0.0953, 0.9172, 0.7393], ["O", 0.1912, 0.6118, 0.6769], ["N", 0.1545, 0.8338, 0.6228], ["Pr", 0.5966, 0.7503, 0.7184], ["O", 0.5733, 0.1435, 0.7763], ["N", 0.9554, 0.304, 0.872], ["Pr", 0.1191, 0.1948, 0.87], ["O", 0.1201, 0.6724, 0.8479], ["O", 0.9956, 0.9859, 0.6194], ["Al", 0.6607, 0.1756, 0.9495], ["O", 0.6625, 0.8573, 0.6215], ["Pr", 0.3363, 0.5006, 0.6598], ["Al", 0.3574, 0.4592, 0.7421], ["O", 0.6215, 0.3345, 0.8619], ["N", 0.7196, 0.2244, 0.9129], ["O", 0.5076, 0.5135, 0.9628], ["N", 0.2536, 0.0721, 0.8616], ["O", 0.2413, 0.4565, 0.8031], ["N", 0.7029, 0.3575, 0.6261], ["Al", 0.8457, 0.6724, 0.687], ["O", 0.8554, 0.2947, 0.6649], ["O", 0.5663, 0.9691, 0.7212], ["O", 0.795, 0.6368, 0.9635]]}, "structure_after_r2scan": {"lattice_angstrom": [[9.228, 5.328, 0.0], [-9.228, 5.328, 0.0], [0.0, 0.0, 46.773]], "sites_fractional": [["Si", 0.0084, 0.5054, 0.5858], ["Si", 0.1641, 0.83, 0.585], ["Si", 0.0011, 0.0013, 0.5846], ["Si", 0.1669, 0.3323, 0.588], ["Si", 0.3397, 0.6736, 0.5876], ["Si", 0.3347, 0.1666, 0.5873], ["Si", 0.5004, 0.5005, 0.5864], ["Si", 0.6668, 0.839, 0.5874], ["Si", 0.5056, 0.0047, 0.5835], ["Si", 0.6742, 0.3378, 0.5878], ["Si", 0.8327, 0.6675, 0.5838], ["Si", 0.8359, 0.1667, 0.5839], ["C", 0.1709, 0.6685, 0.5721], ["C", 0.3338, 0.9998, 0.5726], ["C", 0.1697, 0.1678, 0.5731], ["C", 0.3345, 0.5013, 0.574], ["C", 0.5034, 0.8374, 0.5719], ["C", 0.5034, 0.3338, 0.5741], ["C", 0.6662, 0.6692, 0.5731], ["C", 0.8351, 0.0001, 0.5719], ["C", 0.6706, 0.1721, 0.5719], ["C", 0.8376, 0.5023, 0.5729], ["C", 0.9997, 0.8333, 0.5717], ["C", 0.0029, 0.3359, 0.5729], ["Si", 0.1677, 0.6668, 0.532], ["Si", 0.333, 0.9996, 0.532], ["Si", 0.1676, 0.1674, 0.5325], ["Si", 0.3333, 0.5001, 0.533], ["Si", 0.5005, 0.8335, 0.532], ["Si", 0.5005, 0.333, 0.5328], ["Si", 0.666, 0.6675, 0.5323], ["Si", 0.8332, 0.9994, 0.5319], ["Si", 0.6673, 0.1682, 0.5317], ["Si", 0.8338, 0.4997, 0.5321], ["Si", 0.9998, 0.8331, 0.5315], ["Si", 0.0011, 0.3342, 0.5323], ["C", 0.1667, 0.5, 0.5187], ["C", 0.3333, 0.8333, 0.5187], ["C", 0.1667, 1.0, 0.5187], ["C", 0.3333, 0.3333, 0.5187], ["C", 0.5, 0.6667, 0.5187], ["C", 0.5, 0.1667, 0.5187], ["C", 0.6667, 0.5, 0.5187], ["C", 0.8333, 0.8333, 0.5187], ["C", 0.6667, 1.0, 0.5187], ["C", 0.8333, 0.3333, 0.5187], ["C", 0.0, 0.6667, 0.5187], ["C", 0.0, 0.1667, 0.5187], ["Si", 0.1667, 0.5, 0.4782], ["Si", 0.3333, 0.8333, 0.4782], ["Si", 0.1667, 1.0, 0.4782], ["Si", 0.3333, 0.3333, 0.4782], ["Si", 0.5, 0.6667, 0.4782], ["Si", 0.5, 0.1667, 0.4782], ["Si", 0.6667, 0.5, 0.4782], ["Si", 0.8333, 0.8333, 0.4782], ["Si", 0.6667, 1.0, 0.4782], ["Si", 0.8333, 0.3333, 0.4782], ["Si", 0.0, 0.6667, 0.4782], ["Si", 0.0, 0.1667, 0.4782], ["C", 0.1667, 0.6667, 0.4648], ["C", 0.3333, 0.0, 0.4648], ["C", 0.1667, 0.1667, 0.4648], ["C", 0.3333, 0.5, 0.4648], ["C", 0.5, 0.8333, 0.4648], ["C", 0.5, 0.3333, 0.4648], ["C", 0.6667, 0.6667, 0.4648], ["C", 0.8333, 0.0, 0.4648], ["C", 0.6667, 0.1667, 0.4648], ["C", 0.8333, 0.5, 0.4648], ["C", 0.0, 0.8333, 0.4648], ["C", 0.0, 0.3333, 0.4648], ["Si", 0.1667, 0.6667, 0.4244], ["Si", 0.3333, 0.0, 0.4244], ["Si", 0.1667, 0.1667, 0.4244], ["Si", 0.3333, 0.5, 0.4244], ["Si", 0.5, 0.8333, 0.4244], ["Si", 0.5, 0.3333, 0.4244], ["Si", 0.6667, 0.6667, 0.4244], ["Si", 0.8333, 0.0, 0.4244], ["Si", 0.6667, 0.1667, 0.4244], ["Si", 0.8333, 0.5, 0.4244], ["Si", 0.0, 0.8333, 0.4244], ["Si", 0.0, 0.3333, 0.4244], ["C", 1.0, 0.5, 0.4111], ["C", 0.1667, 0.8333, 0.4111], ["C", 0.0, 0.0, 0.4111], ["C", 0.1667, 0.3333, 0.4111], ["C", 0.3333, 0.6667, 0.4111], ["C", 0.3333, 0.1667, 0.4111], ["C", 0.5, 0.5, 0.4111], ["C", 0.6667, 0.8333, 0.4111], ["C", 0.5, 1.0, 0.4111], ["C", 0.6667, 0.3333, 0.4111], ["C", 0.8333, 0.6667, 0.4111], ["C", 0.8333, 0.1667, 0.4111], ["Si", 1.0, 0.5, 0.3706], ["Si", 0.1667, 0.8333, 0.3706], ["Si", 0.0, 0.0, 0.3706], ["Si", 0.1667, 0.3333, 0.3706], ["Si", 0.3333, 0.6667, 0.3706], ["Si", 0.3333, 0.1667, 0.3706], ["Si", 0.5, 0.5, 0.3706], ["Si", 0.6667, 0.8333, 0.3706], ["Si", 0.5, 1.0, 0.3706], ["Si", 0.6667, 0.3333, 0.3706], ["Si", 0.8333, 0.6667, 0.3706], ["Si", 0.8333, 0.1667, 0.3706], ["C", 0.1667, 0.6667, 0.3571], ["C", 0.3333, 0.0, 0.3571], ["C", 0.1667, 0.1667, 0.3571], ["C", 0.3333, 0.5, 0.3571], ["C", 0.5, 0.8333, 0.3571], ["C", 0.5, 0.3333, 0.3571], ["C", 0.6667, 0.6667, 0.3571], ["C", 0.8333, 0.0, 0.3571], ["C", 0.6667, 0.1667, 0.3571], ["C", 0.8333, 0.5, 0.3571], ["C", 0.0, 0.8333, 0.3571], ["C", 0.0, 0.3333, 0.3571], ["H", 0.1667, 0.6667, 0.3342], ["H", 0.3333, 0.0, 0.3342], ["H", 0.1667, 0.1667, 0.3342], ["H", 0.3333, 0.5, 0.3342], ["H", 0.5, 0.8333, 0.3342], ["H", 0.5, 0.3333, 0.3342], ["H", 0.6667, 0.6667, 0.3342], ["H", 0.8333, 0.0, 0.3342], ["H", 0.6667, 0.1667, 0.3342], ["H", 0.8333, 0.5, 0.3342], ["H", 0.0, 0.8333, 0.3342], ["H", 0.0, 0.3333, 0.3342], ["Si", 0.9991, 0.498, 0.9998], ["Si", 0.1654, 0.8289, 0.9981], ["Si", 0.9955, 0.9961, 0.0001], ["Si", 0.1623, 0.3311, 0.0007], ["Si", 0.3335, 0.6656, 0.9996], ["Si", 0.328, 0.1602, 0.0003], ["Si", 0.4974, 0.4991, 0.0], ["Si", 0.6633, 0.8303, 0.0003], ["Si", 0.4978, 0.9998, 0.9991], ["Si", 0.6655, 0.3327, 0.0023], ["Si", 0.8243, 0.6591, 0.9984], ["Si", 0.8301, 0.1666, 0.0005], ["C", 0.1653, 0.6647, 0.0133], ["C", 0.3301, 0.9958, 0.0129], ["C", 0.1628, 0.1637, 0.0139], ["C", 0.3312, 0.497, 0.0132], ["C", 0.4991, 0.834, 0.0132], ["C", 0.4961, 0.3311, 0.0129], ["C", 0.6633, 0.6641, 0.0139], ["C", 0.8304, 0.9984, 0.0128], ["C", 0.6638, 0.1652, 0.0142], ["C", 0.833, 0.4992, 0.0134], ["C", 0.996, 0.8282, 0.0114], ["C", 0.9974, 0.3318, 0.0136], ["Si", 0.1666, 0.6666, 0.0535], ["Si", 0.3325, 0.9986, 0.0534], ["Si", 0.1659, 0.166, 0.0539], ["Si", 0.3332, 0.4995, 0.0537], ["Si", 0.4997, 0.8337, 0.0535], ["Si", 0.4989, 0.3331, 0.0538], ["Si", 0.666, 0.6661, 0.0538], ["Si", 0.8327, 0.9997, 0.0536], ["Si", 0.666, 0.166, 0.0541], ["Si", 0.834, 0.5005, 0.0538], ["Si", 0.9992, 0.8319, 0.0529], ["Si", 0.9996, 0.3332, 0.0539], ["C", 0.1667, 0.5, 0.0672], ["C", 0.3333, 0.8333, 0.0672], ["C", 0.1667, 1.0, 0.0672], ["C", 0.3333, 0.3333, 0.0672], ["C", 0.5, 0.6667, 0.0672], ["C", 0.5, 0.1667, 0.0672], ["C", 0.6667, 0.5, 0.0672], ["C", 0.8333, 0.8333, 0.0672], ["C", 0.6667, 1.0, 0.0672], ["C", 0.8333, 0.3333, 0.0672], ["C", 0.0, 0.6667, 0.0672], ["C", 0.0, 0.1667, 0.0672], ["Si", 0.1667, 0.5, 0.1077], ["Si", 0.3333, 0.8333, 0.1077], ["Si", 0.1667, 1.0, 0.1077], ["Si", 0.3333, 0.3333, 0.1077], ["Si", 0.5, 0.6667, 0.1077], ["Si", 0.5, 0.1667, 0.1077], ["Si", 0.6667, 0.5, 0.1077], ["Si", 0.8333, 0.8333, 0.1077], ["Si", 0.6667, 1.0, 0.1077], ["Si", 0.8333, 0.3333, 0.1077], ["Si", 0.0, 0.6667, 0.1077], ["Si", 0.0, 0.1667, 0.1077], ["C", 0.1667, 0.6667, 0.1211], ["C", 0.3333, 0.0, 0.1211], ["C", 0.1667, 0.1667, 0.1211], ["C", 0.3333, 0.5, 0.1211], ["C", 0.5, 0.8333, 0.1211], ["C", 0.5, 0.3333, 0.1211], ["C", 0.6667, 0.6667, 0.1211], ["C", 0.8333, 0.0, 0.1211], ["C", 0.6667, 0.1667, 0.1211], ["C", 0.8333, 0.5, 0.1211], ["C", 0.0, 0.8333, 0.1211], ["C", 0.0, 0.3333, 0.1211], ["Si", 0.1667, 0.6667, 0.1615], ["Si", 0.3333, 0.0, 0.1615], ["Si", 0.1667, 0.1667, 0.1615], ["Si", 0.3333, 0.5, 0.1615], ["Si", 0.5, 0.8333, 0.1615], ["Si", 0.5, 0.3333, 0.1615], ["Si", 0.6667, 0.6667, 0.1615], ["Si", 0.8333, 0.0, 0.1615], ["Si", 0.6667, 0.1667, 0.1615], ["Si", 0.8333, 0.5, 0.1615], ["Si", 0.0, 0.8333, 0.1615], ["Si", 0.0, 0.3333, 0.1615], ["C", 1.0, 0.5, 0.1748], ["C", 0.1667, 0.8333, 0.1748], ["C", 0.0, 0.0, 0.1748], ["C", 0.1667, 0.3333, 0.1748], ["C", 0.3333, 0.6667, 0.1748], ["C", 0.3333, 0.1667, 0.1748], ["C", 0.5, 0.5, 0.1748], ["C", 0.6667, 0.8333, 0.1748], ["C", 0.5, 1.0, 0.1748], ["C", 0.6667, 0.3333, 0.1748], ["C", 0.8333, 0.6667, 0.1748], ["C", 0.8333, 0.1667, 0.1748], ["Si", 1.0, 0.5, 0.2153], ["Si", 0.1667, 0.8333, 0.2153], ["Si", 0.0, 0.0, 0.2153], ["Si", 0.1667, 0.3333, 0.2153], ["Si", 0.3333, 0.6667, 0.2153], ["Si", 0.3333, 0.1667, 0.2153], ["Si", 0.5, 0.5, 0.2153], ["Si", 0.6667, 0.8333, 0.2153], ["Si", 0.5, 1.0, 0.2153], ["Si", 0.6667, 0.3333, 0.2153], ["Si", 0.8333, 0.6667, 0.2153], ["Si", 0.8333, 0.1667, 0.2153], ["C", 0.1667, 0.6667, 0.2288], ["C", 0.3333, 0.0, 0.2288], ["C", 0.1667, 0.1667, 0.2288], ["C", 0.3333, 0.5, 0.2288], ["C", 0.5, 0.8333, 0.2288], ["C", 0.5, 0.3333, 0.2288], ["C", 0.6667, 0.6667, 0.2288], ["C", 0.8333, 0.0, 0.2288], ["C", 0.6667, 0.1667, 0.2288], ["C", 0.8333, 0.5, 0.2288], ["C", 0.0, 0.8333, 0.2288], ["C", 0.0, 0.3333, 0.2288], ["H", 0.1667, 0.6667, 0.2517], ["H", 0.3333, 0.0, 0.2517], ["H", 0.1667, 0.1667, 0.2517], ["H", 0.3333, 0.5, 0.2517], ["H", 0.5, 0.8333, 0.2517], ["H", 0.5, 0.3333, 0.2517], ["H", 0.6667, 0.6667, 0.2517], ["H", 0.8333, 0.0, 0.2517], ["H", 0.6667, 0.1667, 0.2517], ["H", 0.8333, 0.5, 0.2517], ["H", 0.0, 0.8333, 0.2517], ["H", 0.0, 0.3333, 0.2517], ["O", 0.0337, 0.8369, 0.9061], ["O", 0.9718, 0.2727, 0.791], ["O", 0.8225, 0.1565, 0.6183], ["Pr", 0.721, 0.7675, 0.8148], ["Pr", 0.2428, 0.6163, 0.7739], ["O", 0.2749, 0.9493, 0.8062], ["O", 0.3048, 0.1485, 0.9657], ["Al", 0.5167, 0.8451, 0.6455], ["N", 0.0201, 0.5635, 0.75], ["O", 0.1549, 0.606, 0.9138], ["O", 0.5425, 0.7054, 0.9123], ["O", 0.9051, 0.7688, 0.7809], ["Pr", 0.4406, 0.0825, 0.8402], ["O", 0.426, 0.611, 0.747], ["O", 0.1713, 0.813, 0.9629], ["O", 0.3431, 0.8837, 0.6608], ["O", 0.0268, 0.5265, 0.6215], ["N", 0.3496, 0.6954, 0.6235], ["O", 0.5135, 0.4982, 0.6218], ["Pr", 0.0138, 0.4156, 0.7065], ["O", 0.0006, 0.0059, 0.9646], ["Pr", 0.3623, 0.6871, 0.8785], ["Al", 0.1335, 0.2836, 0.7799], ["O", 0.638, 0.0294, 0.666], ["O", 0.8048, 0.4122, 0.8154], ["Pr", 0.3207, 0.0668, 0.7632], ["Al", 0.7032, 0.0766, 0.7028], ["O", 0.4786, 0.6908, 0.8321], ["O", 0.9533, 0.8397, 0.6705], ["Al", 0.6407, 0.3328, 0.8994], ["Al", 0.5642, 0.9471, 0.7605], ["O", 0.8301, 0.6905, 0.724], ["Pr", 0.292, 0.0304, 0.9125], ["O", 0.4962, 0.288, 0.9223], ["Al", 0.8872, 0.4424, 0.6466], ["O", 0.0142, 0.5036, 0.9645], ["Pr", 0.9331, 0.9651, 0.7484], ["O", 0.7474, 0.2483, 0.7188], ["Al", 0.6268, 0.4545, 0.945], ["O", 0.4308, 0.4583, 0.7023], ["O", 0.6965, 0.8955, 0.7701], ["Pr", 0.0436, 0.4308, 0.8345], ["Al", 0.9708, 0.7071, 0.7512], ["O", 0.7342, 0.5185, 0.9127], ["Pr", 0.9845, 0.3157, 0.9257], ["O", 0.1282, 0.1198, 0.775], ["Al", 0.3341, 0.9902, 0.6336], ["O", 0.1716, 0.3691, 0.7456], ["O", 0.3703, 0.8471, 0.7596], ["Pr", 0.5547, 0.3196, 0.7092], ["O", 0.8296, 0.6431, 0.848], ["O", 0.8179, 0.177, 0.9656], ["O", 0.1269, 0.3057, 0.6833], ["Al", 0.4959, 0.6727, 0.9481], ["O", 0.3369, 0.1477, 0.6224], ["O", 0.5132, 0.0259, 0.6196], ["O", 0.4623, 0.9481, 0.8769], ["Pr", 0.9631, 0.1225, 0.658], ["Al", 0.6948, 0.1693, 0.6402], ["Al", 0.1759, 0.6567, 0.9501], ["O", 0.1583, 0.32, 0.6224], ["O", 0.921, 0.5573, 0.6755], ["Al", 0.3989, 0.4971, 0.8293], ["O", 0.3983, 0.0866, 0.7119], ["O", 0.6787, 0.5606, 0.6735], ["O", 0.9083, 0.9564, 0.84], ["O", 0.4981, 0.7313, 0.6741], ["Al", 0.988, 0.8301, 0.635], ["N", 0.3369, 0.662, 0.9635], ["Pr", 0.0682, 0.8521, 0.8322], ["O", 0.4374, 0.3255, 0.7496], ["Al", 0.204, 0.6999, 0.6433], ["O", 0.5571, 0.485, 0.8229], ["O", 0.5112, 0.0242, 0.9642], ["O", 0.1498, 0.3131, 0.9654], ["O", 0.8466, 0.0368, 0.7058], ["Pr", 0.8322, 0.8333, 0.9277], ["Al", 0.1613, 0.1651, 0.9526], ["Pr", 0.3043, 0.8413, 0.7097], ["O", 0.1708, 0.1686, 0.9162], ["O", 0.8312, 0.6664, 0.6203], ["Al", 0.6691, 0.515, 0.6378], ["O", 0.2737, 0.4367, 0.8581], ["Al", 0.7026, 0.4657, 0.8367], ["O", 0.6644, 0.3333, 0.9668], ["Pr", 0.7319, 0.0847, 0.8782], ["O", 0.656, 0.8149, 0.9652], ["O", 0.876, 0.0459, 0.9063], ["Pr", 0.8051, 0.3205, 0.7725], ["Pr", 0.9628, 0.6175, 0.8897], ["O", 0.1152, 0.8772, 0.7379], ["O", 0.1859, 0.6056, 0.6762], ["N", 0.154, 0.8298, 0.6226], ["Pr", 0.6051, 0.7206, 0.7133], ["O", 0.5825, 0.108, 0.7754], ["N", 0.9589, 0.3048, 0.8735], ["Pr", 0.0941, 0.1588, 0.8702], ["O", 0.1326, 0.6684, 0.8513], ["O", 0.9939, 0.9831, 0.6196], ["Al", 0.6626, 0.177, 0.9502], ["O", 0.6564, 0.851, 0.6218], ["Pr", 0.3237, 0.4869, 0.6587], ["Al", 0.3558, 0.4267, 0.737], ["O", 0.6281, 0.3208, 0.8622], ["N", 0.7269, 0.232, 0.9142], ["O", 0.506, 0.5092, 0.9634], ["N", 0.2444, 0.054, 0.8629], ["O", 0.2635, 0.4269, 0.8015], ["N", 0.7001, 0.3541, 0.6268], ["Al", 0.8586, 0.6706, 0.6874], ["O", 0.8554, 0.2852, 0.6639], ["O", 0.5659, 0.9316, 0.7221], ["O", 0.7932, 0.6347, 0.9639]]}, "definitions": "The barrier for holes is the channel's valence edge less the insulator's, and that for electrons is the insulator's conduction edge less the channel's. By our own rule, the glass's valence edge passes over one filled level for every 20 anions, which in oxides usually puts it 0.2 to 0.7 eV under the highest, and with nitrogen can put it further. Its conduction edge passes over up to as many empty levels that are spread over fewer than ten atoms.", "run_times": ["r²SCAN and HSE06 on the channel's crystal in our DFT code (8 atoms): 8 s on 16 vCPUs (Intel Xeon).", "melt, quench and vibrations of the glass with PET-MAD, 6 runs (107 atoms): 2,392 to 2,461 s each on 4 vCPUs (AMD EPYC).", "r²SCAN relaxation of the glass in our DFT code, 6 runs (107 atoms): 194 to 484 s each on 16 vCPUs (AMD EPYC, Intel Xeon).", "levels of the glass in our DFT code, once with HSE06 and twice with dielectric-dependent PBE0, 6 runs (107 atoms): 194 to 352 s each on 16 vCPUs (AMD EPYC).", "melt and quench of the insulator on the channel with PET-MAD, 10 runs (281 atoms): 1,288 to 14,490 s each on 16 vCPUs (AMD EPYC).", "r²SCAN relaxation of the stack in our DFT code, 10 runs (377 atoms): 204 to 873 s each on 16 vCPUs (AMD EPYC, Intel Xeon)."]}